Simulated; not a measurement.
{"formula": "Mg2Pd9Ag", "space_group": "P4/mmm", "property": "relaxed structure and formation energy", "method": {"name": "r²SCAN", "program": "dft", "known_error": "On alloys and other crystals with few anions or none in our tests, it missed measured formation enthalpies by 0.05 eV per atom and volumes by 1.5% on average. Its competing phases and elements may have used any of our builds. Put on one zero, their energies agreed within 0.13 meV per atom in nine of ten, but about one magnetic run in fifty ended in another state."}, "notes": ["A learned potential took the relaxation's first steps, and DFT finished it. No distortion of lower symmetry was looked for, except any that an order of spins or orbitals brings, so the crystal may be unstable against one.", "The hull is built from a list of measured and predicted phases of these elements, in the same method. Most of those were relaxed by a learned potential and then loosely by DFT, which in a few left the potential's cell as it was.", "In our tests the cohesive energies of 22 transition metals missed by 0.4 eV per atom on average, and a compound carries its elements' errors in proportion.", "The states at the Fermi level are averaged over about 0.1 eV.", "A label such as Pd1 counts that element's sites, in the structure's order.", "The formation energy is relative to hcp Mg, fcc Pd (ferromagnetic in r²SCAN, unlike the real metal; the moments lower that metal by about 10 meV per Pd atom) and fcc Ag.", "Our list of phases has no other structure of this formula, so none was compared."], "values": {"formation_energy_eV_per_atom": -0.324, "energy_above_hull_meV_per_atom": 13, "cohesive_energy_eV_per_atom": 3.92, "band_gap_eV": 0.0, "states_at_fermi_level_per_eV_per_atom": 0.9, "unenhanced_sommerfeld_coefficient_mJ_per_K2_per_mol_of_atoms": 2.12, "density_g_per_cm3": 10.11, "volume_Å3_per_atom": 15.25, "magnetic_order": "none", "dimensions_of_bonding": 3, "is_polar": false, "nearest_neighbours_Å": {"Mg–Pd": 2.77, "Pd–Pd": 2.77, "Pd–Ag": 2.79}, "neighbours": {"Mg": "12 Pd (4 at 2.77, 4 at 2.78 and 4 at 2.79 Å) [cuboctahedron]", "Pd1": "4 Ag at 2.79 Å and 8 Pd at 2.81 Å [cuboctahedron]", "Pd2": "8 Pd (4 at 2.77 and 4 at 2.79 Å) and 4 Mg at 2.78 Å [cuboctahedron]", "Pd3": "8 Pd at 2.77 Å and 4 Mg at 2.79 Å [cuboctahedron]", "Pd4": "2 Mg at 2.77 Å, 8 Pd (2 at 2.77, 4 at 2.79 and 2 at 2.81 Å) and 2 Ag at 2.81 Å [cuboctahedron]", "Ag": "12 Pd (4 at 2.79 and 8 at 2.81 Å) [cuboctahedron]"}, "shortest_distances_of_other_pairs_Å": {"Mg–Mg": 3.91, "Ag–Ag": 3.94, "Mg–Ag": 3.94}, "lowest_mixture_of_other_formulas": [{"formula": "MgPd5", "space_group": "Cmmm", "share_of_atoms": 0.5, "formation_energy_eV_per_atom": -0.334, "structure_is_from": "Alexandria"}, {"formula": "MgPd3", "space_group": "I4/mmm", "share_of_atoms": 0.333, "formation_energy_eV_per_atom": -0.471, "structure_is_from": "the Materials Project"}, {"formula": "PdAg", "space_group": "R-3m", "share_of_atoms": 0.167, "formation_energy_eV_per_atom": -0.076, "structure_is_from": "the Materials Project"}], "energy_above_that_mixture_meV_per_atom": 13}, "structure": {"cell": {"a": 3.939, "c": 11.797}, "sites": [["Mg", "2g", 0, 0, 0.3343], ["Pd", "1c", 0.5, 0.5, 0], ["Pd", "2e", 0, 0.5, 0.5], ["Pd", "2h", 0.5, 0.5, 0.3346], ["Pd", "4i", 0, 0.5, 0.1693], ["Ag", "1a", 0, 0, 0]], "relaxed_in": "r²SCAN", "before_relaxation": {"source": "a calculated one from the Alexandria database", "space_group": "P4/mmm", "cell": {"a": 3.976, "c": 11.942}, "sites": [["Mg", "2g", 0, 0, 0.3352], ["Pd", "1c", 0.5, 0.5, 0], ["Pd", "2e", 0, 0.5, 0.5], ["Pd", "2h", 0.5, 0.5, 0.335], ["Pd", "4i", 0, 0.5, 0.1698], ["Ag", "1a", 0, 0, 0]]}}, "notes_on_the_results": {"notes": ["No lower state came from starting with parallel or opposed spins. The first, coarse run had moments, which died in the relaxation."]}, "run_times": {"relaxation_and_ground_state": ["The learned potential PET-MAD, first guess at the structure, which DFT may not use (12 atoms): 12 s on 4 vCPUs (AMD EPYC).", "r²SCAN single point, 11 runs (12 atoms): from 9 s (243 k-points, light settings) to 22 s (243 k-points, spin-polarised, light settings) on 4 vCPUs (AMD EPYC), summing to 3.4 min.", "r²SCAN single point, 2 runs (12 atoms, 243 k-points, spin-polarised, light settings): 12 to 17 s each on 16 vCPUs (AMD EPYC).", "r²SCAN relaxation, 2 runs (12 atoms, 196 k-points, spin-polarised, 4 steps): 14 to 15 s each on 16 vCPUs (AMD EPYC).", "r²SCAN single point with band energies (12 atoms, 256 k-points, bands at 126 k-points): 10 s on 16 vCPUs (AMD EPYC).", "Together these used 32 vCPU-minutes."]}}